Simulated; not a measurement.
{"formula": "NbRhIrCu", "space_group": "F-43m", "property": "orbital make-up of the electronic states", "method": {"name": "r²SCAN, with Löwdin's projections of the states", "program": "our DFT code", "known_error": "In our tests on 61 crystals, our DFT code and VASP agreed within 0.05 eV on a centre and 1 point on a share nine times in ten, but another choice of orbitals often changes a share by 10 to 60% of itself, and typically moves a centre by 0.1 eV, or by 0.3 for an early metal's d and 0.7 for a metal's p."}, "notes": ["Our DFT code projects the states on free atoms' orbitals, made orthogonal by Löwdin's method, and our own script averages over energy, so counts and shares are approximate.", "A shell's centre is the mean energy of the middle 80% of its filled states, over all its element's atoms, and its marks are the means around their 10% and 90% points. Its count includes its share of the bonds, so a formally empty shell has one too.", "Energies are from the Fermi level, and states are counted down to −12 eV, or −17 for Nb 4d. A shell may have gaps between its marks, so its centre is a mean and needn't be a level. Weight in a distant band can pull a mark far out, and the centre too.", "Densities of states are of both spins, and are converged to about 5%, except beside narrow peaks and in dips. Those at the Fermi level are averaged over about 0.1 eV, so beside a steep edge they take in its tail.", "The rest of the states lies in shells that aren't named, such as most elements' outer s, or in no orbital, as between the atoms. Most metals' empty p shells aren't projected on, so their neighbours' counts and shares take in part of that weight.", "These states are calculated without spin–orbit coupling, which would split Ir 5d."], "values": {"filled_shells": {"Nb 4d": {"electrons_per_atom": 4.1, "centre_eV": -3.81, "lower_mark_eV": -5.9, "upper_mark_eV": -1.2}, "Rh 4d": {"electrons_per_atom": 8.3, "centre_eV": -3.28, "lower_mark_eV": -5.4, "upper_mark_eV": -1.3}, "Ir 5d": {"electrons_per_atom": 8.0, "centre_eV": -3.56, "lower_mark_eV": -5.5, "upper_mark_eV": -1.3}, "Cu 3d": {"electrons_per_atom": 9.7, "centre_eV": -2.75, "lower_mark_eV": -4.5, "upper_mark_eV": -1.4}}, "states_at_the_fermi_level_per_eV_per_atom": 0.18, "mean_states_per_eV_per_atom_in_ranges_from_the_fermi_level": {"−1.5 to 0 eV": 0.71, "−0.3 to 0 eV": 0.11, "0 to 0.3 eV": 0.48, "0 to 1.5 eV": 0.74}, "shares_at_the_fermi_level_percent": {"Rh 4d": 31, "Nb 4d": 27, "Ir 5d": 26, "Cu 3d": 4, "the rest": 12}, "states_at_the_fermi_level_per_eV_per_atom_of_its_element": {"Nb 4d": 0.19, "Rh 4d": 0.22, "Ir 5d": 0.19, "Cu 3d": 0.027}}, "structure": {"cell": {"a": 6.128}, "sites": [["Nb", "4a", 0, 0, 0], ["Rh", "4c", 0.25, 0.25, 0.25], ["Ir", "4d", 0.75, 0.75, 0.75], ["Cu", "4b", 0.5, 0.5, 0.5]], "relaxed_in": "r²SCAN", "starting_structure": "a calculated one from the Alexandria database"}, "ground_state": {"method": "r²SCAN", "program": "our DFT code", "energy_above_hull_meV_per_atom": 54, "magnetic_order": "none"}, "notes_on_the_results": {"notes": ["Within 1.5 eV of the Fermi level the density of states, per eV and atom and averaged over about 0.1 eV, is highest (1.57) at the lower end of that range. Within 1.5 eV of the Fermi level it is lowest (0.10) at −0.20 eV."]}, "run_times": {"this_property": ["Our DFT code, r²SCAN single point with density of states (4 atoms, 10×10×10 k-mesh, 19×19×19 k-mesh for the density of states): 10 s on 4 vCPUs (AMD EPYC)."]}}